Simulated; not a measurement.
{"title": "A matched pair for the selective deposition of As-doped Si: AsH₃, with no inhibitor, on bare Si and on dried SiO₂", "precursor": "AsH₃ [arsine]", "series": ["Selective deposition: each precursor, with no inhibitor, on two surfaces. The first is bare Si(100), with buckled dimers (p(2×2)), and the second is dried amorphous SiO₂, with strained, exposed Si and 1.4 free OH per nm²", "Selective deposition: AsH₃ [arsine], with no inhibitor, on two surfaces. The first is bare Si(100), with buckled dimers (p(2×2)), and the second is each member in turn"], "method": "Plane-wave PAW DFT, on periodic slabs. Learned potentials quenched any glass and proposed the poses and paths, and r²SCAN+rVV10 refined the lowest, so it gives the structures, bond lengths and charges. The other functionals' energies are single points on those structures, with hybrids only where the slab has a gap. A lower pose or path may exist, and only a few sorts of first reaction were searched.", "known_errors": "Such calculations failed our test of whether they predict a measured selectivity. A kinetic rule, which we fixed beforehand, turned their energies into a call of growth on one surface, on the other, or with no selectivity. It was right for 22 of 50 published cases (44%), where always saying “no selectivity” is right for 25. Of the 25 selective cases it got 6 and had 3 backwards, and it called 9 of the other 25 selective. Where all the functionals agreed it was right for 19 of 38. On 24 further cases it got 11, as does that same guess. This tests the slabs, the energies and that rule together, and says nothing of any one energy's accuracy. The simpler comparisons of rates that are given here weren't tested themselves, and neither they nor the methods' agreement should be read as a forecast of whether or where a film grows. Each surface is one small, ideal patch, which is taken to stay as it is. A rate is that of the most reactive site that was found, however scarce, so a face with few such sites can seem as reactive as one with many. Steps, grain boundaries, dirt, later reactions, the precursor's decomposition in the gas and the growth of nuclei are left out, so a ratio of first steps' rates isn't a film's selectivity. This method's transition states missed our check against measurements: r²SCAN+rVV10 put 18 of 19, mostly of small molecules on silicon and metals, lower against the gas than experiments do, and was off by 0.38 eV on average (76% of their mean size, or 3.7 decades in a rate at 250 °C), and rev-vdW-DF2 by 0.30 eV (59%). A second check judged r²SCAN+rVV10's mean errors by pass marks that we fixed beforehand. Its measurements are mostly of small molecules, and its desorptions mostly of weakly bound ones, near 200 K. The 55 free-energy barriers to desorption from metals were 22% off, mostly too high, which passes, but is no better than guessing one value for all (rev-vdW-DF2 was 30% off, mostly too low, and misses). Without Au and Ag r²SCAN+rVV10's error is 32%, which would miss. The 31 on bare oxides and graphite were 18% off, which passes (rev-vdW-DF2 was 29% off, and misses). The 20 prefactors of desorption were 1.5 decades off, mostly too high, which only just passes, but is no better than guessing one value for all. The 16 free-energy barriers to a first reaction on metals were 26% off, mostly too low, which misses (rev-vdW-DF2 was 26% off, mostly too low, and misses). The 14 free-energy barriers to a layer's decomposition on metals were 51% off, mostly too high, which misses, and is no better than guessing one value for all (rev-vdW-DF2 was 50% off, and misses). The worst was four times too high, in a perfect layer that left its fragments no free site, and 3 more layers gave no value. The 10 chances that a precursor reacts at a collision were 4.2 decades off, too high in 8, which misses, and is no better than guessing one value for all (rev-vdW-DF2 was 4.0 decades off, too high in 8, and misses). About half of those references are our estimates from the dose that saturates a face, whereas the calculation is for its best site. The 12 chances that H₂ or CH₄ reacts at a collision with a metal were 1.6 decades off, too high in 12, which passes (rev-vdW-DF2 was 1.0 decades off, too high in 10, and passes). The 43 full layers' densities were 27% off, which misses. On metals the outcome was right for 42 of 43 molecules that react on heating, and 18 of 27 that leave whole, which misses. Another 5 of its slowest cases hadn't ended. No rate was checked for a precursor of Mo, Ru or Hf, on a native oxide, or for any precursor on a layer. The dried SiO₂ slab isn't in its lowest form. The values here count from the slab as it was prepared, unless they say otherwise. ", "definitions": "Energies are electronic ones, in eV, with no zero-point term. A binding energy, a top and a reaction energy count from the surface and the molecule apart, and are negative where they lie lower. A reaction's top is its highest saddle, or what stands in for one, and its products may lie higher still. Its barrier is that top above the whole molecule's bound state, as it's given. No barrier was searched between that state and the gas or a path's start, so the desorption barrier is taken as the binding's size. A reaction's values are those of the site where its path was followed, and its product may lie lower at another. A table of the fastest reaction's rates takes each method's own fastest at each temperature. A star marks what is bound to the surface, and ·H a molecule or ligand that has taken up a hydrogen.", "rates": {"about": "Rates are by transition-state theory, from each named method's energies on r²SCAN+rVV10's structures, with a value for each temperature. The spread is the range of the methods' logarithms. rev-vdW-DF2 and optB88-vdW are close kin, so their agreement shows little. Gases are ideal, with their translation, rigid rotation, symmetry number and spin. Calculated vibrations are r²SCAN+rVV10's harmonic ones, of the whole molecule and of the surface's light atoms that it engages. A small imaginary one counts as real, and any under 50 cm⁻¹ is raised to that. Estimated vibrations come from a rule of ours, which turns a gas's rigid motions into soft vibrations and is fitted to calculated ones, so their prefactors are only typical ones. On 919 calculated states, most of them outside that fit, it misses the free energy's thermal part by 12% on average (about 13-fold in a rate at 280 °C), and by far more with bulky ligands, so it's shifted to match a like calculated state where there is one. Every site is taken to cover 0.2 nm², to match the calculated one, to ignore its neighbours and to trap each molecule that strikes it while it's empty. Desorption follows from that by detailed balance. “At once” marks a constant over kT/h, about 10¹³ s⁻¹, where this theory fails and no spread is given. A reaction's rate is how fast an unreacted site is converted for good, if that were its only reaction. A product can fall back until its by-product leaves, or until a further step uses it up, which is assumed to take a second. Only the time that a site spends unreacted is counted, so a rate can exceed that step's. The rate includes the wait for a molecule, so it can't exceed the collisions, and methods that all reach that limit may still differ on the barrier. Tunnelling, other conformers and a weakly bound molecule's free gliding are left out, so the spread isn't the whole error. These are single steps on an ideal face, and not rates of growth.", "celsius": [400, 500, 600], "pressures_Pa": {"precursor": 10}}, "surfaces": {"bare Si": {"is": "bare Si(100), with buckled dimers (p(2×2))", "note": "The p(2×2) buckling stands in for the real face's closely related c(4×2).", "slab's_band_edges_from_the_vacuum_eV": {"r²SCAN+rVV10": {"highest_filled": -5.35, "lowest_empty": -4.9}, "HSE06-D3(BJ)": {"highest_filled": -5.51, "lowest_empty": -4.7}}}, "dried SiO₂": {"is": "dried amorphous SiO₂, with strained, exposed Si and 1.4 free OH per nm²", "note": "This is one patch of 1.5 nm² of one glass, whose sites differ from each other and from other patches'. It has strained small rings, and hollows about 5 Å deep. Its two silanols are a vicinal pair, with no hydrogen bond. One top Si is strongly flattened, and may be unusually reactive.", "slab's_band_edges_from_the_vacuum_eV": {"r²SCAN+rVV10": {"highest_filled": -8.0, "lowest_empty": -2.2}, "HSE06-D3(BJ)": {"highest_filled": -8.93, "lowest_empty": -2.02}}}}, "precursor_on_the_clean_surfaces": {"bare Si": {"cell": "1.18 nm², 72 atoms before the gas, 2×2 k-points and 510 eV", "doubts": ["Scissions were searched for within a row of dimers. One across the trough between two rows is given only if a pose fell that way, and its top might be lower, as one molecule's was by 0.25 eV."], "whole_molecule": {"held_by": "1 bond between its As and the face's Si", "shortest_distances_Å": {"its As to the face's Si": 2.42}, "binding_energy_eV": {"r²SCAN+rVV10": -1.0, "rev-vdW-DF2": -0.85, "optB88-vdW": -0.87, "HSE06-D3(BJ)": -1.19, "spread": "0.34 eV (34%)"}, "vibrations": "calculated", "desorption": {"log10_prefactor_per_second_at_500_C": 15.1, "log10_rate_constant_per_second": {"r²SCAN+rVV10": [8.9, 9.7, 10.3], "rev-vdW-DF2": [10.0, 10.7, 11.2], "optB88-vdW": [9.8, 10.5, 11.0], "HSE06-D3(BJ)": [7.4, 8.4, 9.2], "spread": [2.3, 2.0]}}}, "fastest_reaction_by_r²SCAN+rVV10_at_500_C": {"equation": "AsH₃ → AsH₂* + H*", "doubts": ["Some of these results are doubtful; see the notes after them."], "sort": "scission of its As–H bond", "lengths_at_its_top_Å": {"As–H, parting": 1.71, "As–Si, forming": 2.38, "H–Si, forming": 1.98}, "barrier_eV": {"r²SCAN+rVV10": 0.25, "rev-vdW-DF2": 0.25, "optB88-vdW": 0.27, "HSE06-D3(BJ)": 0.31, "spread": "0.06 eV (24%)"}, "top_eV": {"r²SCAN+rVV10": -0.75, "rev-vdW-DF2": -0.6, "optB88-vdW": -0.6, "HSE06-D3(BJ)": -0.88, "spread": "0.28 eV (37%)"}, "reaction_energy_eV": {"r²SCAN+rVV10": -2.4, "rev-vdW-DF2": -1.98, "optB88-vdW": -2.09, "HSE06-D3(BJ)": -2.42, "spread": "0.44 eV (18%)"}, "vibrations": "calculated", "log10_prefactor_per_second_at_500_C": 12.6, "notes_on_the_results": {"doubts": ["By r²SCAN+rVV10 at 500 °C its product mostly falls back, so its rate rests on the assumed further step, and would be higher if that is quicker.", "Its reaction energy is that of a lower form of the product, to which no way was calculated."]}}}, "dried SiO₂": {"cell": "1.45 nm², 95 atoms before the gas, 1×1 k-points and 540 eV", "whole_molecule": {"held_by": "1 bond between its As and the face's Si", "shortest_distances_Å": {"its As to the face's Si": 2.5}, "bader_charge_of_the_bound_molecule_e": 0.13, "binding_energy_eV": {"r²SCAN+rVV10": -0.4, "rev-vdW-DF2": -0.36, "optB88-vdW": -0.42, "HSE06-D3(BJ)": -0.51, "ωB97M-V": -0.36, "spread": "0.15 eV (38%)"}, "vibrations": "calculated", "desorption": {"log10_rate_constant_per_second": {"r²SCAN+rVV10": [13.0, "at once", "at once"], "rev-vdW-DF2": ["at once", "at once", "at once"], "optB88-vdW": [12.9, 13.2, "at once"], "HSE06-D3(BJ)": [12.2, 12.6, 12.8], "ωB97M-V": ["at once", "at once", "at once"]}}}, "fastest_reaction_by_r²SCAN+rVV10_at_500_C": {"equation": "AsH₃ → AsH₂* + H*, with the H going to the face's O, opening one of the face's Si–O bonds", "doubts": ["Some of these results are doubtful; see the notes after them."], "sort": "loss of a proton from its As–H to the face's O", "lengths_at_its_top_Å": {"As–H, parting": 1.59, "O–Si, parting": 2.14, "H–O, forming": 1.51, "As–Si, forming": 2.37}, "bader_charge_of_the_gas's_atoms_at_its_end_e": 0.33, "barrier_eV": {"r²SCAN+rVV10": 1.07, "rev-vdW-DF2": 0.99, "optB88-vdW": 1.02, "HSE06-D3(BJ)": 1.1, "ωB97M-V": 1.23, "spread": "0.24 eV (22%)"}, "top_eV": {"r²SCAN+rVV10": 0.66, "rev-vdW-DF2": 0.64, "optB88-vdW": 0.61, "HSE06-D3(BJ)": 0.59, "ωB97M-V": 0.87, "spread": "0.28 eV (42%)"}, "reaction_energy_eV": {"r²SCAN+rVV10": -1.25, "rev-vdW-DF2": -1.17, "optB88-vdW": -1.26, "HSE06-D3(BJ)": -1.41, "ωB97M-V": -1.23, "spread": "0.24 eV (19%)"}, "vibrations": "calculated", "log10_prefactor_per_second_at_500_C": 12.4, "notes_on_the_results": {"doubts": ["By r²SCAN+rVV10 at 500 °C its product mostly falls back, so its rate rests on the assumed further step, and would be higher if that is quicker."]}}, "other_reactions": [{"equation": "AsH₃ → AsH₂* + H*, opening one of the face's Si–O bonds", "r²SCAN+rVV10": {"top_eV": 0.9, "reaction_energy_eV": -0.61}, "notes_on_the_results": {"doubts": ["At 500 °C its product mostly falls back."]}}, {"equation": "O–H* + AsH₃ → O–AsH₂* + H₂", "r²SCAN+rVV10": {"top_eV": 2.15, "reaction_energy_with_the_by_product_in_the_gas_eV": 0.23}}]}}, "comparison": {"about": "These are calculated steps on ideal slabs, and no forecast of whether or where a film grows, even where the methods agree. A rule that we built on such steps called 22 of 50 published cases of selective deposition rightly (44%), where always saying “no selectivity” gets 25. What follows comes from the same states as the rates above. The precursor's uptake is how often an empty site gains it for at least a second. Where the bound molecule stays that long, every collision is assumed to count, less any that a calculated saddle before that state turns back. Otherwise it's the collisions times the chance of its likeliest reaction that leaves its central atom there. It has a range where a product can fall back or carry that atom off, or where the whole molecule, if it ignored its neighbours, would fill most sites but leaves within a second, as the further step that uses that state up takes a second or no time. Where r²SCAN+rVV10 has a by-product leave within that second, its calculated exit is the further step, and gives no range.", "log10_of_the_precursor's_uptake_on_bare Si_over_that_on_dried SiO₂": {"r²SCAN+rVV10": [8.3, 7.4, "4.4 to 8.9"], "rev-vdW-DF2": ["6.5 to 8.2", "3.8 to 8.6", "1.9 to 9.2"], "optB88-vdW": [7.0, "4.3 to 8.1", "2.3 to 8.7"], "HSE06-D3(BJ)": [7.7, 6.6, "4.1 to 8.0"], "spread": [1.8, 3.6, 2.5]}, "at_500_C": "By r²SCAN+rVV10, on bare Si the precursor is taken up by reacting (AsH₃ → AsH₂* + H*), at about 10^3 s⁻¹. On dried SiO₂ the precursor is taken up by reacting (AsH₃ → AsH₂* + H*, with the H going to the face's O, opening one of the face's Si–O bonds), at about 10^-4 s⁻¹. On dried SiO₂ part of that reaction's way has no calculated top, so the rate may be too high. Its calculated uptake is at least tenfold faster on bare Si by all 4 methods."}, "run_times": {"about": "Measured hours of all the calculations that this pair draws on, most of which other records share. A card is a GPU.", "programs": ["dft", "PET-MAD-S 1.6.0", "simple-dftd3 1.7"], "r²SCAN+rVV10": {"core_hours": 72.21}, "rev-vdW-DF2": {"core_hours": 6.96}, "optB88-vdW": {"core_hours": 7.02}, "HSE06-D3(BJ)": {"core_hours": 32.59}, "ωB97M-V": {"core_hours": 34.28}, "searches, and other runs": {"core_hours": 70.73, "card_hours": 0.07}}}